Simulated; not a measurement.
{"title": "Selective deposition: binding and first reactions of BuCN [pentanenitrile] on bare Cu(111)", "notation": "A star marks what is bound to the surface.", "series": [{"series": "Selective deposition: BuCN [pentanenitrile] on each surface", "what_changes": "the surface"}, {"series": "Selective deposition: each inhibitor on bare Cu(111)", "what_changes": "the inhibitor"}], "method": {"slab": "The slab was cut from the bulk crystal, with 4 atomic layers. The lowest 2 are held at the bulk's places. For this record DFT relaxed all but the 32 held atoms of the slab's 64 (Cu₆₄), in a periodic cell of 10.07 by 10.07 Å at 120° (0.88 nm²) that is 27.5 Å high.", "dft": "Plane-wave PAW DFT, with a cutoff of 510 eV (around which the plane waves fade out), a 4×4 mesh of k-points shifted from Γ by 0.5 and 0.5 of a step, Gaussian smearing of 0.2 eV and a dipole correction. Each gas is one molecule in a box, at the same cutoff. Structures were converged on r²SCAN+rVV10's own forces, to 0.03 eV/Å unless a doubt says otherwise, by our optimiser, in which a learned potential only chooses the next point. Each energy is then a single point with a search for lower electronic states, magnetic ones included. The values in optB88-vdW, rev-vdW-DF2 and RPBE are such single points on r²SCAN+rVV10's structures, and not those methods' own minima or saddles. RPBE has no dispersion term, so can put a state that dispersion binds, as it does a large adsorbed molecule, far too high.", "search_for_poses": "Poses of the whole molecule were proposed by the learned potential PET-MAD-S 1.6.0 and another learned potential, from 240 starts and by brief heating. DFT relaxed 6 of the lowest. The bound state is the lowest that stayed whole, of those and of the reactions' own starts, and a lower one may exist.", "search_for_reactions": "The sorts of reaction were chosen by rule, from the molecule's groups and the face's sites. Each was searched with the potential PET-MAD (PET-MAD-S 1.6, learned from r²SCAN without spin), with D3(BJ) added, from many docked starts at a few sites of each kind and from the lowest poses, by climbing from half-made bonds and by driving them. DFT followed the likeliest paths of the likeliest sorts, going by their tops and by how firmly their products are held. A product is its own path's, and a lower one may lie at another site. A saddle has a negative curvature in DFT, and was followed down on both sides. No barrier was searched for between the gas, the bound state and a path's own start. A lower path, or another reaction altogether, may exist.", "warnings": "The optimiser's points go through the program's interface for dynamics, which can warn of a trajectory's energy whenever the search jumps to an unrelated structure. A real change of electronic state at a given structure shows against its single point, and is then listed as a doubt.", "states": "All of these are r²SCAN+rVV10's, unless a key names another method. An atom's number is its place in the cell, and a bonded neighbour is any atom within about 1.3 times the sum of the covalent radii, which at a saddle can be a mere contact. Energies count from the surface before the step, with any arriving gas far away. An imaginary wavenumber is from DFT's curvature along a direction that the optimiser's model gave, so its size is a lower limit. Where a molecule has no bound empty level, its LUMO is a state of its box. A d band's centre is taken from 10 eV below the Fermi level to 5 eV above. The dipole is the whole cell's, and is positive where its positive end is on top. Lists of vibrations hold the other atoms still, and so can give a smaller imaginary one. Positions are those of the molecule and the atoms that hold it, with the vacuum along +z."}, "known_errors": ["This method's transition states missed our check against measurements: r²SCAN+rVV10 put 18 of 19, mostly of small molecules on silicon and metals, lower against the gas than experiments do, and was off by 0.38 eV on average (76% of their mean size, or 3.7 decades in a rate at 250 °C), and rev-vdW-DF2 by 0.30 eV (59%). A second check judged r²SCAN+rVV10's mean errors by pass marks that we fixed beforehand. Its measurements are mostly of small molecules, and its desorptions mostly of weakly bound ones, near 200 K. The 55 free-energy barriers to desorption from metals were 22% off, mostly too high, which passes, but is no better than guessing one value for all (rev-vdW-DF2 was 30% off, mostly too low, and misses). Without Au and Ag r²SCAN+rVV10's error is 32%, which would miss. The 31 on bare oxides and graphite were 18% off, which passes (rev-vdW-DF2 was 29% off, and misses). The 20 prefactors of desorption were 1.5 decades off, mostly too high, which only just passes, but is no better than guessing one value for all. The 16 free-energy barriers to a first reaction on metals were 26% off, mostly too low, which misses (rev-vdW-DF2 was 26% off, mostly too low, and misses). The 14 free-energy barriers to a layer's decomposition on metals were 51% off, mostly too high, which misses, and is no better than guessing one value for all (rev-vdW-DF2 was 50% off, and misses). The worst was four times too high, in a perfect layer that left its fragments no free site, and 3 more layers gave no value. The 10 chances that a precursor reacts at a collision were 4.2 decades off, too high in 8, which misses, and is no better than guessing one value for all (rev-vdW-DF2 was 4.0 decades off, too high in 8, and misses). About half of those references are our estimates from the dose that saturates a face, whereas the calculation is for its best site. The 12 chances that H₂ or CH₄ reacts at a collision with a metal were 1.6 decades off, too high in 12, which passes (rev-vdW-DF2 was 1.0 decades off, too high in 10, and passes). The 43 full layers' densities were 27% off, which misses. On metals the outcome was right for 42 of 43 molecules that react on heating, and 18 of 27 that leave whole, which misses. Another 5 of its slowest cases hadn't ended. No rate was checked for a precursor of Mo, Ru or Hf, on a native oxide, or for any precursor on a layer.", "In r²SCAN+rVV10, 39 bound states moved by 0.02 eV on average (1% of the binding), and by 0.2 eV at most. The tops of 34 fastest reactions moved by 0.11 eV (11% of the barrier): four were lower by 0.1 to 0.5 eV, and three were higher, the worst by 0.8 and 1.2 eV. Once a slower reaction's top fell by 0.5 eV, which made it the fastest. Both searches share their potentials and their rules for sites, so they can miss the same path.", "Outside the rates, energies are electronic ones, extrapolated to no smearing, with no zero-point, thermal or entropy terms and no spin–orbit coupling. They hold for this slab and coverage, and the slab's size wasn't varied for this case.", "The face is one ideal slab, without steps, defects or impurities other than any that its description names, and it carries one such molecule in each cell.", "These are calculated steps on ideal slabs, and no forecast of whether or where a film grows, even where the methods agree. A rule that we built on such steps called 22 of 50 published cases of selective deposition rightly (44%), where always saying “no selectivity” gets 25."], "binding": {"value": {"quantity": "adsorption energy, which is negative where it binds. With its sign turned it's the barrier to desorption, if none lies in the way of adsorption", "eV": {"r²SCAN+rVV10": -0.94, "optB88-vdW": -0.8, "rev-vdW-DF2": -0.71, "RPBE": 0.24}, "agreement": "The slab's 3 methods with dispersion agree on the sign, and span 0.23 eV, or 24% of r²SCAN+rVV10's value. RPBE, without dispersion, has the opposite sign to r²SCAN+rVV10."}, "relaxed_poses_above_the_lowest_in_r²SCAN+rVV10_eV": "0.00, 0.00, 0.01, 0.06, 0.13, 0.15. These are the relaxations' own energies, before any search for a lower magnetic state.", "held_by": "1 bond between its N and the face's Cu", "shortest_distances_Å": {"its N to the face's Cu": 1.96}, "states": {"the surface alone": {"bonded_neighbours_Å": {"Cu49": "9 Cu at 2.50 to 2.52", "Cu61": "9 Cu at 2.50 to 2.52"}, "bader_charges_e": {"Cu49": -0.03, "Cu61": -0.03}, "work_function_eV": 4.93, "d_band_centres_from_the_fermi_level_eV": {"Cu49": -2.64, "Cu61": -2.64}, "dipole_e_Å": 0.0}, "the free molecule": {"bonded_neighbours_Å": {"N70": "C69 1.15"}, "bader_charges_e": {"N70": -1.26}, "homo_lumo_gap_eV": {"r²SCAN+rVV10": 7.71}}, "the bound molecule": {"bonded_neighbours_Å": {"Cu49": "N70 1.96, 9 Cu at 2.54 to 2.59", "Cu61": "9 Cu at 2.47 to 2.57", "N70": "C69 1.15, Cu49 1.96"}, "bader_charges_e": {"Cu49": 0.21, "Cu61": -0.02, "N70": -1.36, "sum over the atoms from the gas": -0.06}, "work_function_eV": 3.23, "dipole_e_Å": 0.83}}, "vibrations": {"method": "r²SCAN+rVV10, harmonic, with imaginary wavenumbers written as negative", "moving_atoms": "C5H9N", "zero_point_energy_less_the_reactants_eV": 0.0, "wavenumbers_per_cm": [3087, 3068, 3059, 3052, 3023, 3010, 2998, 2986, 2961, 2296, 1489, 1479, 1473, 1463, 1445, 1397, 1383, 1338, 1324, 1314, 1245, 1227, 1119, 1113, 1063, 1002, 937, 928, 838, 813, 736, 582, 395, 375, 268, 254, 218, 192, 141, 116, 87, 65, 33, 20, -10]}, "positions_Å": "Cu49 0.00 5.82 12.27; Cu61 -2.56 5.81 12.11; C65 -2.05 10.58 15.63; C66 -1.37 9.22 15.77; C67 -2.38 8.11 16.02; C68 -1.72 6.74 16.29; C69 -0.93 6.30 15.15; N70 -0.37 6.01 14.19; H71 -2.57 10.86 16.56; H72 -1.34 11.36 15.39; H73 -2.80 10.56 14.83; H74 -0.64 9.25 16.58; H75 -0.81 9.01 14.85; H76 -3.05 8.01 15.15; H77 -3.00 8.34 16.88; H78 -2.47 5.97 16.49; H79 -1.06 6.80 17.16"}, "reactions": [{"sort": "scission of one of its C–H bonds", "equation": "BuCN → C₅H₈N* + H*, by C–H scission", "reacting_bonds": {"where_the_path's_search_began": "at a C bonded to two C and two H, over one Cu atom", "bonds_to_break": ["C68–H78"], "pairs_that_the_search_drew_together": ["H78–Cu60", "C68–Cu60"]}, "outcome": "One saddle was found on the path.", "values": [{"quantity": "barrier, from the bound molecule to the highest saddle", "eV": {"r²SCAN+rVV10": 1.23, "optB88-vdW": 1.33, "rev-vdW-DF2": 1.27, "RPBE": 1.55}, "agreement": "The slab's 3 methods with dispersion span 0.10 eV, or 8% of r²SCAN+rVV10's value."}, {"quantity": "energy of the highest saddle, from the reactants apart", "eV": {"r²SCAN+rVV10": 0.29, "optB88-vdW": 0.52, "rev-vdW-DF2": 0.56, "RPBE": 1.79}, "agreement": "The slab's 3 methods with dispersion agree on the sign, and span 0.27 eV, or 93% of r²SCAN+rVV10's value. RPBE, without dispersion, has the same sign as r²SCAN+rVV10."}, {"quantity": "reaction energy with all the products on the surface, from the reactants apart", "eV": {"r²SCAN+rVV10": -0.31, "optB88-vdW": 0.1, "rev-vdW-DF2": 0.12, "RPBE": 1.37}, "agreement": "The slab's 3 methods with dispersion disagree on the sign, and span 0.43 eV, or 139% of r²SCAN+rVV10's value. RPBE, without dispersion, has the opposite sign to r²SCAN+rVV10."}], "states": [{"state": "the path's start", "is": "a minimum", "energy_eV": -0.88, "lengths_Å": {"C68–H78": 1.1, "H78–Cu60": 3.27, "C68–Cu60": 3.64}, "bonded_neighbours_Å": {"Cu60": "9 Cu at 2.46 to 2.57", "C68": "H79 1.09, H78 1.10, C69 1.45, C67 1.54", "H78": "C68 1.10"}, "bader_charges_e": {"Cu60": -0.02, "C68": 0.12, "H78": 0.07, "sum over the atoms from the gas": -0.06}, "work_function_eV": 3.54, "dipole_e_Å": 0.68, "other_bonds_since_the_reactants": "Cu56–N70 formed"}, {"state": "the saddle", "is": "a saddle", "energy_eV": 0.29, "lengths_Å": {"C68–H78": 1.85, "H78–Cu60": 1.81, "C68–Cu60": 3.07}, "imaginary_wavenumber_per_cm": 696, "bonded_neighbours_Å": {"Cu60": "H78 1.81, 9 Cu at 2.46 to 2.60", "C68": "H79 1.09, C69 1.37, C67 1.51", "H78": "Cu60 1.81, Cu59 1.83"}, "bader_charges_e": {"Cu60": 0.11, "C68": 0.05, "H78": -0.16, "sum over the atoms from the gas": -0.5}, "work_function_eV": 4.22, "dipole_e_Å": 0.35, "other_bonds_since_the_reactants": "Cu56–N70 and Cu59–H78 formed"}, {"state": "the path's end", "is": "a minimum", "energy_eV": -0.31, "lengths_Å": {"C68–H78": 3.71, "H78–Cu60": 1.78, "C68–Cu60": 4.09}, "bonded_neighbours_Å": {"Cu60": "H78 1.78, N70 2.04, 9 Cu at 2.49 to 2.65", "C68": "H79 1.09, C69 1.32, C67 1.51", "H78": "Cu64 1.67, Cu59 1.72, Cu60 1.78"}, "bader_charges_e": {"Cu60": 0.28, "C68": 0.18, "H78": -0.3, "sum over the atoms from the gas": -0.88}, "work_function_eV": 4.29, "dipole_e_Å": 0.32, "other_bonds_since_the_reactants": "Cu55–N70, Cu56–N70, Cu59–H78, Cu60–N70 and Cu64–H78 formed"}], "vibrations_at_its_top": {"method": "r²SCAN+rVV10, harmonic, with imaginary wavenumbers written as negative", "moving_atoms": "C5H9N", "zero_point_energy_less_the_reactants_eV": -0.25, "wavenumbers_per_cm": [3134, 3093, 3064, 3025, 2991, 2985, 2953, 2933, 2064, 1489, 1483, 1468, 1452, 1398, 1377, 1350, 1311, 1263, 1240, 1138, 1116, 1097, 1060, 990, 908, 885, 839, 758, 719, 620, 569, 491, 399, 311, 259, 241, 229, 153, 134, 100, 68, 59, 39, 17, -697]}, "positions_Å": {"the saddle": "Cu56 3.77 3.64 12.31; Cu59 7.55 1.47 12.14; Cu60 6.33 3.66 12.11; C65 9.10 -0.11 15.86; C66 8.70 1.33 15.60; C67 7.19 1.50 15.48; C68 6.80 2.89 15.04; C69 5.52 3.17 14.65; N70 4.48 3.37 14.12; H71 8.77 -0.75 15.04; H72 10.18 -0.21 15.95; H73 8.64 -0.49 16.78; H74 9.17 1.68 14.67; H75 9.07 1.99 16.40; H76 6.71 1.25 16.43; H77 6.79 0.78 14.74; H78 7.45 2.88 13.31; H79 7.39 3.73 15.40", "the path's end": "Cu55 5.01 1.40 12.14; Cu56 3.69 3.67 12.22; Cu59 7.59 1.44 12.15; Cu60 6.34 3.66 12.28; Cu64 8.83 3.64 12.17; C65 7.10 -1.79 15.70; C66 6.96 -0.27 15.67; C67 5.49 0.17 15.69; C68 5.32 1.66 15.69; C69 5.09 2.35 14.60; N70 4.91 2.98 13.56; H71 6.58 -2.24 14.85; H72 8.15 -2.09 15.63; H73 6.68 -2.21 16.61; H74 7.43 0.13 14.77; H75 7.49 0.18 16.52; H76 5.00 -0.25 16.58; H77 4.99 -0.26 14.82; H78 7.70 2.87 13.12; H79 5.47 2.22 16.62"}}], "rates": {"about": "Rates are by transition-state theory, from each named method's energies on r²SCAN+rVV10's structures, with a value for each temperature. The spread is the range of the methods' logarithms. rev-vdW-DF2 and optB88-vdW are close kin, so their agreement shows little. Gases are ideal, with their translation, rigid rotation, symmetry number and spin. Calculated vibrations are r²SCAN+rVV10's harmonic ones, of the whole molecule and of the surface's light atoms that it engages. A small imaginary one counts as real, and any under 50 cm⁻¹ is raised to that. Every site is taken to cover 0.2 nm², to match the calculated one, to ignore its neighbours and to trap each molecule that strikes it while it's empty. Desorption follows from that by detailed balance. “At once” marks a constant over kT/h, about 10¹³ s⁻¹, where this theory fails and no spread is given. A reaction's rate is how fast an unreacted site is converted for good, if that were its only reaction. A product can fall back until its by-product leaves, or until a further step uses it up, which is assumed to take a second. Only the time that a site spends unreacted is counted, so a rate can exceed that step's. An H atom that splits off an arriving molecule on a metal is assumed not to return. The rate includes the wait for a molecule, so it can't exceed the collisions, and methods that all reach that limit may still differ on the barrier. Tunnelling, other conformers and a weakly bound molecule's free gliding are left out, so the spread isn't the whole error. These are single steps on an ideal face, and not rates of growth.", "celsius": [150, 250, 350, 450], "gas_pressure_Pa": 10, "log10_collisions_with_a_site_per_second": [4.4, 4.4, 4.4, 4.3], "the_whole_molecule": {"vibrations": "calculated", "entropy_of_adsorption_J_per_mol_K_at_250_C_and_1_bar": -171, "desorption": {"log10_prefactor_per_second_at_250_C": 17.1, "arrhenius_activation_energy_eV_at_250_C": {"r²SCAN+rVV10": 0.85, "rev-vdW-DF2": 0.62, "optB88-vdW": 0.71}, "log10_rate_constant_per_second": {"r²SCAN+rVV10": [6.9, 8.9, 10.2, 11.1], "rev-vdW-DF2": [9.7, 11.1, 12.1, 12.7], "optB88-vdW": [8.6, 10.2, 11.3, 12.1], "spread": [2.8, 2.2, 1.9, 1.6]}}, "log10_share_of_sites_taken_if_it_did_not_react": {"r²SCAN+rVV10": [-2.5, -4.5, -5.8, -6.8], "rev-vdW-DF2": [-5.3, -6.7, -7.7, -8.4], "optB88-vdW": [-4.1, -5.8, -6.9, -7.7], "spread": [2.8, 2.2, 1.9, 1.6]}}, "reactions": [{"equation": "BuCN → C₅H₈N* + H*, by C–H scission", "note": "By r²SCAN+rVV10 at 150 °C its H could return within a second, so its rate holds only if that H is carried off.", "vibrations": "calculated", "over_its_transition_state_from_the_bound_molecule": {"log10_prefactor_per_second_at_250_C": 13.2, "arrhenius_activation_energy_eV_at_250_C": {"r²SCAN+rVV10": 1.02, "rev-vdW-DF2": 1.06, "optB88-vdW": 1.12}, "log10_rate_constant_per_second": {"r²SCAN+rVV10": [1.1, 3.4, 5.0, 6.1], "rev-vdW-DF2": [0.6, 3.0, 4.6, 5.8], "optB88-vdW": [-0.1, 2.5, 4.2, 5.5], "spread": [1.2, 0.9, 0.8, 0.6]}}, "log10_reverse_rate_constant_per_second": {"r²SCAN+rVV10": [6.8, 8.0, 8.9, 9.6], "rev-vdW-DF2": [8.6, 9.6, 10.2, 10.7], "optB88-vdW": [8.8, 9.7, 10.3, 10.8], "spread": [2.0, 1.7, 1.4, 1.2]}, "log10_chance_that_a_colliding_molecule_reacts_before_it_leaves": {"r²SCAN+rVV10": [-5.8, -5.5, -5.2, -5.0], "rev-vdW-DF2": [-9.1, -8.2, -7.4, -6.9], "optB88-vdW": [-8.6, -7.8, -7.1, -6.6], "spread": [3.3, 2.7, 2.2, 1.9]}, "log10_rate_per_site_per_second": {"r²SCAN+rVV10": [-1.4, -1.1, -0.8, -0.6], "rev-vdW-DF2": [-4.7, -3.8, -3.1, -2.6], "optB88-vdW": [-4.2, -3.4, -2.7, -2.3], "spread": [3.3, 2.7, 2.3, 2.0]}}]}, "run_times": ["placing of the adsorbate's starts, by geometry alone: 4 s on 4 vCPUs (AMD EPYC).", "relaxations with a learned potential, and not DFT, 2 runs (79 atoms): 1 to 26 s each on one shared H100.", "anneals by molecular dynamics, and relaxations with a learned potential, and not DFT, 2 runs (79 atoms): 35 to 76 s each on one shared H100.", "search for poses with the learned potential PET-MAD-S 1.6.0 and D3 (79 atoms): 1,491 s on 16 vCPUs (AMD EPYC).", "r²SCAN+rVV10 relaxation, with the learned potential PET-MAD choosing the steps, 8 runs (64 to 79 atoms): 88 to 1,299 s each on 16 vCPUs (AMD EPYC, Intel Xeon).", "r²SCAN+rVV10 single point, with a search for lower electronic states, 6 runs (64 to 79 atoms): 512 to 1,523 s each on 16 vCPUs (AMD EPYC, Intel Xeon).", "r²SCAN+rVV10 relaxation of a molecule in the DFT code, with the learned potential PET-MAD choosing the steps (15 atoms): 27 s on 8 vCPUs (AMD EPYC).", "r²SCAN+rVV10 single point of a molecule in the DFT code, with a search for lower electronic states (15 atoms): 30 s on 8 vCPUs (AMD EPYC).", "search for the step's paths with the learned potential PET-MAD and D3(BJ) (79 atoms): 2,285 s on 16 vCPUs (AMD EPYC).", "r²SCAN+rVV10 search for saddles and their ends in the DFT code, with the learned potential PET-MAD choosing the steps (79 atoms): 2,698 s on 32 vCPUs (Intel Xeon).", "rev-vdW-DF2 single point of a molecule in the DFT code, with a search for lower electronic states (15 atoms): 19 s on 8 vCPUs (AMD EPYC).", "optB88-vdW single point of a molecule in the DFT code, with a search for lower electronic states (15 atoms): 19 s on 8 vCPUs (AMD EPYC).", "RPBE single point of a molecule in the DFT code, with a search for lower electronic states (15 atoms): 11 s on 8 vCPUs (AMD EPYC).", "rev-vdW-DF2 single point, with a search for lower electronic states, 2 runs (64 to 79 atoms): 217 to 502 s each on 16 vCPUs (AMD EPYC, Intel Xeon).", "optB88-vdW single point, with a search for lower electronic states, 2 runs (64 to 79 atoms): 224 to 624 s each on 16 vCPUs (AMD EPYC, Intel Xeon).", "RPBE single point, with a search for lower electronic states, 2 runs (64 to 79 atoms): 202 to 786 s each on 16 vCPUs (AMD EPYC, Intel Xeon).", "rev-vdW-DF2 single points on 3 structures in the DFT code, with a search for lower electronic states (79 atoms): 2,558 s on 16 vCPUs (Intel Xeon).", "optB88-vdW single points on 3 structures in the DFT code, with a search for lower electronic states (79 atoms): 1,595 s on 16 vCPUs (AMD EPYC).", "RPBE single points on 3 structures in the DFT code, with a search for lower electronic states (79 atoms): 1,306 s on 16 vCPUs (AMD EPYC).", "r²SCAN+rVV10 force constants by finite differences in the DFT code, 6 runs (79 atoms): 2,681 to 6,060 s each on 16 vCPUs (AMD EPYC, Intel Xeon).", "r²SCAN+rVV10 force constants by finite differences in the DFT code (15 atoms): 410 s on 8 vCPUs (AMD EPYC)."]}